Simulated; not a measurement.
{"formula": "C36H42Cr", "space_group": "C2", "property": "band gap", "method": {"name": "HSE06, without phonons or spin–orbit coupling", "program": "dft", "known_error": "In our tests on 44 magnetic insulators of 3d metals, HSE06 missed the measured gap, mostly an edge of absorption, by 0.7 eV on average, and was usually too wide."}, "notes": ["The least direct gap is taken within one spin.", "HSE06 can open a false gap in a magnetic chalcogenide, pnictide or intermetallic compound of V, Cr, Fe, Co or Ni that is really a metal, or make a real gap far too wide: in one of our tests three times the measured one.", "Excitations within a partly filled d shell can absorb light far below this gap.", "Coordinates of k are in the reciprocal axes of the conventional cell.", "The remaining notes are on the crystal's structure and ground state.", "r²SCAN+rVV10 can choose the wrong magnetic order, or give one to a crystal that really has none."], "caution": "The crystal's structure or ground state is in some doubt; see the notes after the results.", "values": {"band_gap_eV": 2.96, "gap_type": "indirect, but nearly direct", "valence_top_at": "zone-boundary point k = (1, 0, −0.5)", "conduction_bottom_at": "zone-boundary point k = (1, 0, 0)", "least_direct_gap_eV": 2.99, "least_direct_gap_at": "zone-boundary point k = (0, 0, 0.5)"}, "structure": {"cell": {"a": 18.01, "b": 8.257, "c": 10.209, "beta": 118.91}, "sites": [["Cr", "2a", 0, -0.0032, 0], ["C", "4c", 0.0105, 0.1468, 0.6964], ["C", "4c", 0.0116, 0.3888, 0.8439], ["C", "4c", 0.0293, 0.3281, 0.7188], ["C", "4c", 0.0494, 0.0545, 0.8442], ["C", "4c", 0.0883, 0.7998, 0.0733], ["C", "4c", 0.0979, 0.1455, 0.9771], ["C", "4c", 0.1015, 0.3259, 0.9551], ["C", "4c", 0.1008, 0.803, 0.3749], ["C", "4c", 0.1194, 0.7866, 0.5227], ["C", "4c", 0.1253, 0.3574, 0.8278], ["C", "4c", 0.1251, 0.9292, 0.1757], ["C", "4c", 0.1316, 0.0877, 0.1257], ["C", "4c", 0.1479, 0.907, 0.3348], ["C", "4c", 0.1516, 0.5325, 0.8268], ["C", "4c", 0.1897, 0.2494, 0.8157], ["C", "4c", 0.1874, 0.8703, 0.6356], ["C", "4c", 0.2162, 0.99, 0.4491], ["C", "4c", 0.236, 0.9711, 0.5979], ["H", "4c", 0.0005, 0.393, 0.6119], ["H", "4c", 0.0076, 0.5201, 0.8477], ["H", "4c", 0.0361, 0.0969, 0.6269], ["H", "4c", 0.0414, 0.3342, 0.1492], ["H", "4c", 0.0582, 0.1285, 0.3673], ["H", "4c", 0.0466, 0.7393, 0.2884], ["H", "4c", 0.0684, 0.9325, 0.835], ["H", "4c", 0.0781, 0.6868, 0.1162], ["H", "4c", 0.0802, 0.709, 0.5498], ["H", "4c", 0.1033, 0.7831, 0.9838], ["H", "4c", 0.1031, 0.6202, 0.8138], ["H", "4c", 0.138, 0.3898, 0.0612], ["H", "4c", 0.157, 0.1805, 0.2117], ["H", "4c", 0.1651, 0.5499, 0.7344], ["H", "4c", 0.1788, 0.1211, 0.8241], ["H", "4c", 0.1881, 0.2693, 0.7083], ["H", "4c", 0.2098, 0.5608, 0.9298], ["H", "4c", 0.2021, 0.8564, 0.7513], ["H", "4c", 0.2109, 0.5378, 0.3159], ["H", "4c", 0.2538, 0.2794, 0.9032], ["H", "4c", 0.2546, 0.0704, 0.4222]], "relaxed_in": "r²SCAN+rVV10", "starting_structure": "a measured one from the Crystallography Open Database"}, "ground_state": {"method": "r²SCAN+rVV10", "program": "dft", "energy_above_hull_meV_per_atom": 158, "band_gap_eV": 2.29, "magnetic_order": "ferromagnetic", "kind_of_order_is_decided_in_this_method": false}, "notes_on_the_results": {"notes": ["Both edges belong to the minority spin.", "The remaining notes are on the crystal's structure and ground state.", "The magnetic order is undecided, since the lowest states are too close to rank with confidence. The spins lie 8.3 Å or more apart and hardly couple, so they would be paramagnetic at all but the lowest temperatures."]}, "run_times": {"this_property": ["HSE06 single point with band energies (79 atoms, 16 k-points, bands at 3 k-points, spin-polarised): 1.9 min on 32 vCPUs (Intel Xeon)."]}}